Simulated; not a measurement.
{"formula": "HfCoIrIn", "space_group": "F-43m", "property": "magnetic moments under pressure", "method": {"name": "r²SCAN, from cells of slightly less and more volume with the shape and atoms relaxed, at 0 K", "program": "dft", "known_error": "In our tests of r²SCAN on three strongly magnetic metals, the net moment's fall with pressure was within 12% of the measured one in two of them, but three times too small in YFe₂, and in 29 crystals whose d ln m/d ln V was 1 or more, another meta-GGA found no magnetic order in half, and typically differed by a factor of two in the rest."}, "notes": ["The values leave out spin–orbit coupling.", "The remaining notes are on the crystal's structure and ground state.", "r²SCAN can give a metal moments that are too large, or that the real one lacks, and can choose the wrong order."], "structure": {"cell": {"a": 6.387}, "sites": [["Hf", "4a", 0, 0, 0], ["Co", "4c", 0.25, 0.25, 0.25], ["Ir", "4d", 0.75, 0.75, 0.75], ["In", "4b", 0.5, 0.5, 0.5]], "relaxed_in": "r²SCAN", "starting_structure": "a calculated one from the Alexandria database"}, "values": {"log_moment_slope_with_log_volume": 0.95, "hydrostatic_bulk_modulus_GPa": 182}, "ground_state": {"method": "r²SCAN", "program": "dft", "energy_above_hull_meV_per_atom": 0, "magnetic_order": "antiferromagnetic"}, "notes_on_the_results": {"notes": ["With 2% less and more volume (steps of 0.02 in ln V), and the shape and atoms relaxed, in the same magnetic order, the pressure changes by +3.80 and −3.47 GPa, which is a bulk modulus of 182 GPa.", "The integral of the spin density's size, which is 0.51 μB per atom, changes by −1.91% when squeezed and by +1.88% when stretched, so d ln m/d ln V is 0.95."]}, "run_times": {"this_property": ["r²SCAN relaxation in a fixed cell, 5 runs (8 atoms, 640 k-points, spin-polarised, 1 step): 15 to 30 s each on 16 vCPUs, summing to 1.9 min."]}}